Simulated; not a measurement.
{"formula": "Ca3La2Y2", "space_group": "Cmmm", "property": "electric field gradients and quadrupole couplings", "method": {"name": "r²SCAN", "program": "dft", "known_error": "In our tests on 74 crystals, none a known magnet or with a U, 83 quadrupole couplings lay typically 10% from the measured ones, but small ones can be far off, and in four salts with nearly degenerate d orbitals Fe's Mössbauer splittings were mostly 1.6 to 3 times too large."}, "notes": ["The gradients are for atoms at rest. Vzz is the tensor's principal value of largest size. A coupling is the size of eQVzz/h, for the isotope's tabulated quadrupole moment Q (Stone, IAEA, INDC(NDS)-0833, 2021). A site's number counts its element's sites in the structure's order."], "caution": "Some of these results are doubtful; see the notes after them.", "values": {"sites": {"Ca1": {"Vzz_1e21_V_per_m2": -1.24, "asymmetry": 0.14, "isotope": "43Ca", "quadrupole_coupling_size_MHz": 1.22, "highest_NQR_line_MHz": 0.261}, "Ca2": {"Vzz_1e21_V_per_m2": -1.08, "asymmetry": 0.16, "isotope": "43Ca", "quadrupole_coupling_size_MHz": 1.07, "highest_NQR_line_MHz": 0.228}, "La": {"Vzz_1e21_V_per_m2": 5.57, "asymmetry": 0.07, "Vzz_axis": "along a", "isotope": "139La", "quadrupole_coupling_size_MHz": 27.7, "highest_NQR_line_MHz": 5.94}, "Y": {"Vzz_1e21_V_per_m2": -2.19, "asymmetry": 0.05}}}, "structure": {"cell": {"a": 5.776, "b": 25.386, "c": 3.702}, "sites": [["Ca", "2a", 0, 0, 0], ["Ca", "4j", 0, 0.4223, 0.5], ["La", "4j", 0, 0.2809, 0.5], ["Y", "4i", 0, 0.1522, 0]], "relaxed_in": "r²SCAN", "starting_structure": "a calculated one from the Alexandria database"}, "ground_state": {"method": "r²SCAN", "program": "dft", "energy_above_hull_meV_per_atom": 63, "magnetic_order": "ferrimagnetic", "kind_of_order_is_decided_in_this_method": false}, "notes_on_the_results": {"notes": ["Among the atoms of La, Vzz lies along 3 different directions.", "At Ca1, Ca2 and Y, a coarser mesh of k-points may change the gradient by up to a quarter, or by 0.04 × 10²¹ V/m² where it is small.", "The gradients are those of the magnetic state, whose order, uneven filling of the orbitals or slight distortion can give a site a gradient or an asymmetry that the structure's symmetry forbids. Where it makes a site's atoms differ, the largest is given. Vzz runs from +5.24 to +5.57 at La, from −1.08 to −0.84 at Ca2 and from −2.19 to −2.11 at Y. An NQR line leaves out the hyperfine field of that order, which would split it.", "The remaining notes are on the crystal's structure and ground state.", "The magnetic order is undecided, since a rougher run with opposed spins, which are slight within the atomic spheres, ended near or below parallel spins and wasn't followed up. DFT often gives a metal weak moments that the real one lacks, so this one's may not be real.", "In its magnetic order, a distortion shifts atoms by up to 0.03 Å, which is averaged out in the structure that is given."]}, "run_times": {"this_property": ["r²SCAN single point with electric field gradients, 2 runs (28 atoms, spin-polarised): 43 min (60 k-points) and 63 min (108 k-points) on 32 vCPUs (Intel Xeon).", "r²SCAN single point with electric field gradients, with its SCF unconverged (28 atoms, 60 k-points, spin-polarised): 6.7 min on 16 vCPUs (AMD EPYC).", "Together these used 59 vCPU-hours."]}}